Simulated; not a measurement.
{"formula": "CaLaIr4Si4", "space_group": "P4/mmm", "property": "plasma frequency and Fermi velocity", "method": {"name": "r²SCAN", "program": "The DFT code and BoltzTraP2 26.3.1", "known_error": "In our tests on 28 metals, its plasma frequencies missed the measured ones by 13% in the median and were mostly too high, most of all in the magnets Fe and FeSn, at 1.7 and 2.6 times the measured."}, "notes": ["BoltzTraP2 interpolated the bands from 5037 irreducible k-points. The sums over the Fermi surface are at 300 K, without spin–orbit coupling. The plasma frequency is Drude's, unscreened. All electrons are taken to have one mean free path λ, which isn't calculated. Correlations that make electrons heavier are left out."], "structure": {"cell": {"a": 4.109, "c": 10.166}, "sites": [["Ca", "1a", 0, 0, 0], ["La", "1d", 0.5, 0.5, 0.5], ["Ir", "4i", 0, 0.5, 0.2454], ["Si", "2g", 0, 0, 0.3659], ["Si", "2h", 0.5, 0.5, 0.1218]], "relaxed_in": "r²SCAN", "starting_structure": "a calculated one, made by putting other elements into a structure from the Materials Project or the Crystallography Open Database and relaxing it with the learned potential PET-OMat"}, "values": {"plasma_frequency_eV": 4.11, "rms_fermi_velocity_1e5_m_per_s": 6.07, "resistivity_times_mean_free_path_1e-16_ohm_m2": 18.4, "lowest_plasma_frequency_eV": 3.59, "highest_plasma_frequency_eV": 5.0, "resistivity_times_mean_free_path_along_best_axis_1e-16_ohm_m2": 12.6, "resistivity_times_mean_free_path_along_worst_axis_1e-16_ohm_m2": 23.9}, "ground_state": {"method": "r²SCAN", "program": "dft", "energy_above_hull_meV_per_atom": 4, "magnetic_order": "none"}, "notes_on_the_results": {"notes": ["The plasma frequency is 3.59 eV in the ab plane and 5.00 along c, with a root mean square of 4.11. On their own k-mesh, these sums have 0.30 states per eV and atom at the Fermi level.", "The resistivity times λ is 23.9 × 10⁻¹⁶ Ω m² in the ab plane and 12.6 along c, with a harmonic mean of 18.4."]}, "run_times": {"this_property": ["r²SCAN single point with band energies (10 atoms, 256 k-points, bands at 56 k-points): 18 s on 4 vCPUs (AMD EPYC).", "r²SCAN single point with band energies, 14 runs (10 atoms, 256 k-points): from 11 s (bands at 135 k-points) to 31 s (bands at 952 k-points) on 16 vCPUs (AMD EPYC), summing to 4.8 min.", "BoltzTraP2, band interpolation and Boltzmann transport, 5 runs (10 atoms, 6 bands): from 6 s (56 irreducible k-points) to 39 s (1,904 irreducible k-points) on 4 vCPUs (AMD EPYC), summing to 69 s.", "BoltzTraP2, band interpolation and Boltzmann transport (10 atoms, 6 bands, 5,037 irreducible k-points): 2.5 min on 32 vCPUs (AMD EPYC).", "Together these used 2.7 vCPU-hours."]}}